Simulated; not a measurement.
{"material": "amorphous Hf₇₆Al₂₄ oxynitride with 50% N", "nominal_atomic_percent": {"Al": 9.58, "Hf": 30.35, "N": 30.03, "O": 30.03}, "how_its_cells_were_made": "The learned potential PET-MAD-S 1.6 cooled 6 melts of about 98 atoms (starting temperature 4300 to 4500 K) at 95 to 99 K/ps, with its pressure corrected to DFT's, to 45% of their starting temperature, and then to 300 K in a few ps. VASP, in r²SCAN+rVV10 without spin, then relaxed each glass's atoms and volume at 0 K. Springs kept the hot anions from pairing. So fast a quench leaves more disorder than a real glass has, and the composition may really crystallise or unmix.", "cell": "Number 5 of 6. One cell's values scatter about the glass's.", "atoms_in_the_cell": {"Al": 9, "Hf": 30, "N": 29, "O": 30}, "structure": {"method": "A learned potential's quench, last relaxed in r²SCAN+rVV10 by our DFT code.", "cubic_cell_side_angstrom": 10.657, "positions_angstrom": {"Al": [[2.22, 9.72, 2.27], [1.05, 8.64, 10.1], [0.95, 7.73, 7.0], [4.57, 9.81, 4.4], [8.72, 7.0, 3.39], [9.28, 2.7, 4.49], [5.62, 7.32, 0.54], [1.27, 7.6, 4.2], [4.69, 4.58, 0.61]], "Hf": [[6.25, 2.92, 5.86], [8.76, 9.29, 10.42], [10.0, 1.1, 2.18], [8.74, 0.98, 7.71], [0.77, 4.63, 3.96], [6.53, 4.83, 3.11], [0.06, 10.59, 5.09], [1.91, 3.2, 1.3], [1.25, 0.88, 9.95], [8.82, 5.47, 6.28], [0.63, 3.06, 6.84], [9.68, 3.37, 9.78], [5.64, 10.45, 7.39], [6.18, 5.11, 8.3], [6.5, 2.13, 10.43], [6.0, 7.04, 5.55], [4.24, 10.58, 10.33], [3.85, 6.56, 3.27], [7.67, 10.24, 4.9], [3.8, 2.79, 8.91], [1.5, 5.27, 9.29], [3.52, 7.46, 8.71], [3.36, 5.08, 6.32], [3.07, 1.73, 4.78], [4.71, 1.74, 2.28], [8.37, 8.38, 7.43], [8.78, 6.28, 0.17], [6.67, 9.59, 1.92], [2.57, 10.19, 7.24], [1.05, 6.64, 1.44]], "N": [[9.27, 9.92, 6.36], [4.16, 0.1, 5.93], [1.5, 8.85, 8.34], [10.58, 2.97, 3.06], [9.05, 0.83, 3.94], [3.25, 1.64, 0.54], [4.84, 3.74, 7.23], [5.01, 5.28, 4.57], [2.24, 7.95, 2.66], [5.81, 0.58, 0.97], [1.25, 8.88, 5.51], [5.76, 3.35, 1.69], [7.71, 6.19, 4.71], [6.66, 8.95, 6.29], [5.35, 1.22, 9.02], [7.34, 8.02, 0.65], [2.15, 6.35, 7.52], [2.67, 1.06, 8.55], [5.12, 6.0, 1.73], [8.25, 1.98, 9.51], [0.27, 2.23, 0.46], [10.61, 5.17, 0.19], [4.23, 9.35, 8.48], [4.87, 8.06, 4.15], [10.17, 4.21, 5.49], [10.54, 6.56, 3.43], [7.06, 1.15, 6.44], [2.11, 7.03, 10.3], [2.97, 4.23, 10.41]], "O": [[7.58, 3.36, 4.29], [9.94, 7.11, 6.75], [3.39, 0.0, 3.3], [8.09, 5.85, 2.09], [4.76, 6.44, 7.15], [10.64, 1.86, 8.47], [2.11, 9.86, 0.44], [2.27, 6.14, 4.76], [7.33, 6.58, 7.4], [10.35, 8.04, 0.69], [5.5, 3.85, 9.81], [4.93, 2.3, 4.41], [9.76, 1.86, 6.1], [8.44, 10.58, 1.31], [6.03, 10.6, 3.64], [7.52, 4.07, 7.05], [0.73, 10.53, 2.92], [10.5, 10.12, 9.91], [9.04, 7.61, 9.24], [4.84, 8.88, 0.89], [1.51, 1.05, 6.0], [7.83, 9.95, 8.69], [2.29, 3.79, 7.86], [2.11, 5.07, 2.31], [7.94, 4.87, 9.77], [8.05, 8.71, 3.46], [2.82, 2.51, 2.97], [5.17, 6.52, 9.67], [10.44, 4.41, 8.19], [2.17, 3.53, 5.34]]}}, "density": {"method": "The volume that VASP's r²SCAN+rVV10 gave after the learned potential's quench.", "known_error": "It was 4% from the measured density (root mean square) in 45 oxide glasses and dense films.", "g_per_cm3": 8.9}, "thermal_conductivity": {"method": "Calculated by the harmonic theory of Allen and Feldman, in r²SCAN+rVV10 without spin, by our plane-wave PAW DFT code. That relaxed the cell's atoms again at its volume, to 0.003 eV/Å, and found its force constants by perturbation theory, at 500 eV and Γ. They were interpolated to 4×4×4 wavevectors, with the long-ranged forces of the Born charges. A mode's diffusivity sums its couplings to the others by the heat flux, and we gave that sum's delta function a Gaussian's standard deviation of 1.3 meV, which is four spacings of the lower half of the modes. The modes have Bose–Einstein statistics, and the structure is frozen at every temperature. Anharmonicity, the long free paths of sound waves, any electrons' heat and a film's interfaces are left out.", "known_error": "It usually reads low, and it failed its check on films. For about 55 bulk oxide glasses at room temperature, it gave a median 0.8 of the measured value, and 0.65 to 1.1 for eight in ten. About a quarter of those were measured as diffusivities, which we multiplied by our own heat capacities. For 19 oxide and nitride films the median was 0.8 too, but that range was 0.5 to 1.6, and it predicted the changes between one laboratory's films no better than assuming none. In–Zn and In–Ga–Zn oxides read 0.45 to 0.75, and no oxide of Hf or Zr could be checked. Other temperatures are nearly unchecked, and the cold values can be much lower still, as Si₃N₄'s was at 100 K.", "at_300_k_w_per_m_k": 0.793, "along_x_y_and_z_at_300_k_w_per_m_k": [0.75, 0.76, 0.87], "by_temperature_w_per_m_k": {"100 K": 0.365, "150 K": 0.511, "200 K": 0.632, "250 K": 0.724, "300 K": 0.793, "400 K": 0.882, "500 K": 0.933, "600 K": 0.964}}, "dielectric_response": {"method": "Perturbation theory in r²SCAN+rVV10 by our DFT code, on a shifted 2×2×2 mesh, with the ions' part from the harmonic modes at Γ. One soft mode can dominate that part in a cell.", "known_error": "These weren't themselves checked against measurements. In 356 oxide cells both constants were a median 2% above those of a method in VASP, whose static constant erred by about 25% against measured oxides. That one was 1.6 to 1.8 times too high for five of nine films with much La or Zr, and only 0.4 to 0.6 of the four highest measured constants, those of Nb₂O₅, SrTa₂O₆, LaLuO₃ and a bismuth borate.", "electronic_dielectric_constant": 5.5, "static_dielectric_constant": 20.1, "mean_born_charges_e": {"Al": 2.89, "Hf": 4.78, "N": -3.14, "O": -2.61}}, "run_times": ["r²SCAN+rVV10 relaxation, perturbation theory with a field and Allen–Feldman sums in our DFT code (98 atoms): 736 s on 16 vCPUs (AMD EPYC)."]}